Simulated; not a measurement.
{"formula": "K5OBr2Cl", "space_group": "Immm", "property": "effective masses", "method": {"name": "r²SCAN+rVV10 without spin–orbit coupling or phonons, as the bare bands' conductivity masses, averaged over each edge's carriers at 300 K", "program": "The DFT code and BoltzTraP2 26.3.1", "known_error": "In our tests against HSE06 with spin–orbit coupling, r²SCAN's mean masses were 8% off for the electrons of 12 semiconductors and 13% off for the holes of nine, which were mostly too light."}, "notes": ["A carrier's mass is the harmonic mean over directions.", "The distance to the next band is the least at one k-point, among the states within 0.1 eV of the edge.", "Values are capped at 50 mₑ. A heavier mass is only rough, and the interpolation's noise can make it far too light.", "The remaining notes are on the crystal's structure and ground state.", "The gap in r²SCAN+rVV10 is typically 20 to 30% too narrow, by our tests."], "structure": {"cell": {"a": 4.981, "b": 7.193, "c": 15.548}, "sites": [["K", "2a", 0, 0, 0], ["K", "8l", 0, 0.254, 0.3819], ["O", "2b", 0, 0.5, 0.5], ["Br", "4i", 0, 0, 0.2086], ["Cl", "2d", 0.5, 0, 0.5]], "relaxed_in": "r²SCAN+rVV10", "starting_structure": "a calculated one from the Alexandria database"}, "values": {"electron_mass_mₑ": 0.44, "electron_masses_by_direction_mₑ": {"along a": 0.42, "along b": 0.44, "along c": 0.48}, "electron_density_of_states_mass_mₑ": 0.44, "effective_density_of_conduction_states_at_300_K_per_cm3": 7.2e+18, "conduction_bottom_at": "Γ", "distance_to_the_next_conduction_band_eV": 1.83, "hole_mass_mₑ": 1.8, "hole_masses_by_direction_mₑ": {"along a": 0.61, "along c": "over 50", "along b": "over 50"}, "hole_density_of_states_mass_mₑ": 7.0, "effective_density_of_valence_states_at_300_K_per_cm3": 4.6e+20, "valence_top_at": "Γ", "distance_to_the_next_valence_band_eV": 0.48}, "ground_state": {"method": "r²SCAN+rVV10", "program": "dft", "energy_above_hull_meV_per_atom": 44, "magnetic_order": "none"}, "notes_on_the_results": {"notes": ["Holes, whose edge lies at Γ: 0.61 mₑ along a, 290 along c and 970 along b, with a harmonic mean of 1.81. Their density-of-states mass, with all bands and valleys, is 7.00 mₑ. At the edge's own wavevector, the next band lies 0.57 eV lower. Among the states within 0.1 eV of the edge, that vertical distance falls to about 0.48 eV."]}, "run_times": {"this_property": ["r²SCAN+rVV10 single point with band energies, 2 runs (9 atoms, 48 k-points): 14 s (bands at 42 k-points) and 20 s (bands at 29 k-points) on 4 vCPUs (Intel Xeon).", "r²SCAN+rVV10 single point with band energies, 4 runs (9 atoms, 48 k-points): from 7 s (bands at 133 k-points) to 12 s (bands at 249 k-points) on 16 vCPUs (Intel Xeon), summing to 38 s.", "BoltzTraP2, band interpolation and Boltzmann transport (9 atoms, 2 bands, 425 irreducible k-points): 9 s on 4 vCPUs (AMD EPYC).", "Together these used 13 vCPU-minutes."]}}